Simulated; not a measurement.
{"formula": "Ru4AlSi3", "space_group": "I4/mmm", "property": "relaxed structure and formation energy", "method": {"name": "r²SCAN", "program": "dft", "known_error": "On alloys and other crystals with few anions or none in our tests, it missed measured formation enthalpies by 0.05 eV per atom and volumes by 1.5% on average. Its competing phases and elements may have used one too. Put on one zero, their energies agreed within 0.13 meV per atom in nine of ten, but about one magnetic run in fifty ended in another state."}, "notes": ["A learned potential took the relaxation's first steps, and DFT finished it. No distortion of lower symmetry was looked for, except any that an order of spins or orbitals brings, so the crystal may be unstable against one.", "The hull is built from a list of measured and predicted phases of these elements, in the same method. Most of those were relaxed by a learned potential and then loosely by DFT, which in a few left the potential's cell as it was.", "In our tests the cohesive energies of 22 transition metals missed by 0.4 eV per atom on average, and a compound carries its elements' errors in proportion.", "The states at the Fermi level are averaged over about 0.1 eV.", "A label such as Si1 counts that element's sites, in the structure's order.", "The formation energy is relative to hcp Ru, fcc Al and diamond Si."], "structure": {"cell": {"a": 4.127, "c": 11.706}, "sites": [["Ru", "8g", 0, 0.5, 0.128], ["Al", "2a", 0, 0, 0], ["Si", "2b", 0, 0, 0.5], ["Si", "4e", 0, 0, 0.2474]], "relaxed_in": "r²SCAN", "before_relaxation": {"source": "a calculated one from the Alexandria database", "space_group": "I4/mmm", "cell": {"a": 4.167, "c": 11.789}, "sites": [["Ru", "8g", 0, 0.5, 0.1278], ["Al", "2a", 0, 0, 0], ["Si", "2b", 0, 0, 0.5], ["Si", "4e", 0, 0, 0.2472]]}}, "values": {"formation_energy_eV_per_atom": -0.728, "energy_above_hull_meV_per_atom": 5, "cohesive_energy_eV_per_atom": 6.08, "band_gap_eV": 0.0, "states_at_fermi_level_per_eV_per_atom": 0.17, "unenhanced_sommerfeld_coefficient_mJ_per_K2_per_mol_of_atoms": 0.4, "density_g_per_cm3": 8.59, "volume_Å3_per_atom": 12.46, "magnetic_order": "none", "dimensions_of_bonding": 3, "is_polar": false, "nearest_neighbours_Å": {"Ru–Si": 2.49, "Ru–Al": 2.55}, "neighbours": {"Ru": "6 Si (2 at 2.49, 2 at 2.53 and 2 at 2.55 Å), 2 Al at 2.55 Å and 6 Ru (1 at 2.86, 4 at 2.92 and 1 at 3.00 Å)", "Al": "8 Ru at 2.55 Å and 6 Si (2 at 2.90 and 4 at 2.92 Å)", "Si1": "8 Ru at 2.55 Å, 4 Al at 2.92 Å and 2 Si at 2.96 Å", "Si2": "8 Ru (4 at 2.49 and 4 at 2.53 Å), 1 Al at 2.90 Å and 5 Si (4 at 2.92 and 1 at 2.96 Å)"}, "lowest_mixture_of_other_formulas": [{"formula": "Ru6AlSi5", "space_group": "Immm", "share_of_atoms": 0.5, "formation_energy_eV_per_atom": -0.71, "structure_is_by_analogy": true}, {"formula": "Ru3AlSi2", "space_group": "P4/mmm", "share_of_atoms": 0.5, "formation_energy_eV_per_atom": -0.741, "structure_is_from": "OQMD"}], "energy_above_that_mixture_meV_per_atom": -2}, "notes_on_the_results": {"notes": ["The crystal lies 5 meV per atom above another structure of this formula, one from our own calculations in space group R-3m. That structure has a formation energy of −0.733 eV per atom and 12.5 Å³ per atom, and is listed with 8 atoms in its primitive cell. On its own mesh of k-points, that structure's gap is zero in r²SCAN.", "The relaxed crystal is itself among the listed phases, one from Alexandria.", "No lower state came from starting with parallel spins."]}, "run_times": {"relaxation_and_ground_state": ["The learned potential PET-MAD, first guess at the structure, which DFT may not use (8 atoms): 16 s on 4 vCPUs (AMD EPYC).", "r²SCAN single point, 5 runs (8 atoms): from 3 s (288 k-points, light settings) to 7 s (288 k-points, spin-polarised, light settings) on 4 vCPUs, summing to 24 s.", "r²SCAN relaxation (8 atoms, 400 k-points, 6 steps): 11 s on 4 vCPUs (AMD EPYC).", "r²SCAN single point with band energies (8 atoms, 512 k-points, bands at 187 k-points): 8 s on 4 vCPUs (AMD EPYC 9R45).", "Together these used 3.9 vCPU-minutes."]}}